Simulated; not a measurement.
{"formula": "C7H4FeN3O2S2", "space_group": "P-1", "property": "magnetic ground state among collinear orders", "method": {"name": "r²SCAN+rVV10", "program": "dft", "known_error": "On insulators without a U in our tests, it told rightly whether a magnet has a net moment or is an antiferromagnet in 124 of 135, missed measured ordered moments by 0.4 μB on average, and gave an order to 9 of 22 that really have none. Its competing phases and elements may have used any of our builds. Put on one zero, their energies agreed within 0.13 meV per atom in nine of ten, but about one magnetic run in fifty ended in another state."}, "notes": ["The moments are spins alone, and a site's is that within a sphere whose radius is about 0.4 of its atom's shortest bond.", "A label such as O1 counts that element's sites, in the structure's order.", "Without a U, the gap in r²SCAN+rVV10 of a compound with moments on an open d shell can be several times too narrow."], "caution": "Some of these results are doubtful; see the notes after them.", "structure": {"cell": {"a": 7.222, "b": 8.249, "c": 9.064, "alpha": 69.96, "beta": 69.12, "gamma": 77.76}, "sites": [["Fe", "2i", 0.1448, 0.2604, 0.0123], ["C", "2i", 0.0672, 0.5777, 0.7186], ["C", "2i", 0.1425, 0.8527, 0.635], ["C", "2i", 0.1445, 0.0203, 0.6377], ["C", "2i", 0.2542, 0.8052, 0.4903], ["C", "2i", 0.255, 0.1349, 0.4977], ["C", "2i", 0.3645, 0.0865, 0.3549], ["C", "2i", 0.3655, 0.9201, 0.3501], ["O", "2i", 0.3039, 0.922, 0.9967], ["O", "2i", 0.4722, 0.4588, 0.8517], ["N", "2i", 0.0379, 0.7214, 0.7621], ["N", "2i", 0.2073, 0.0506, 0.0177], ["N", "2i", 0.3345, 0.3822, 0.9329], ["H", "2i", 0.0615, 0.061, 0.7467], ["H", "2i", 0.257, 0.2649, 0.5], ["H", "2i", 0.4507, 0.1788, 0.2479], ["H", "2i", 0.4502, 0.88, 0.2409], ["S", "2i", 0.0354, 0.6148, 0.1658], ["S", "2i", 0.2236, 0.5931, 0.5198]], "relaxed_in": "r²SCAN+rVV10", "starting_structure": "a measured one from the Crystallography Open Database"}, "values": {"magnetic_order": "antiferromagnetic", "kind_of_order_is_decided_in_this_method": true, "net_moment_μB_per_formula_unit": 0.0, "site_moments_μB": {"Fe": [1.88, -1.88], "O1": [0.19, -0.19], "O2": [0.17, -0.17], "N2": [0.17, -0.17], "N3": [0.14, -0.14], "S1": [0.04, -0.04]}, "list_of_orders": [{"order": "the ground state's order (spins opposed in all of the Fe–Fe pairs at 4.06 Å, all at 5.25 Å, all at 5.98 Å and all at 8.09 Å)", "energy_meV_per_magnetic_atom": -3.2}, {"order": "spins opposed in all of the Fe–Fe pairs at 4.06 Å, none at 5.25 Å, all at 5.98 Å and all at 8.09 Å", "energy_meV_per_magnetic_atom": -3.2}, {"order": "spins opposed in all of the Fe–Fe pairs at 4.06 Å, all at 5.25 Å, all at 5.98 Å and none at 8.09 Å", "energy_meV_per_magnetic_atom": -3.1}, {"order": "spins opposed in all of the Fe–Fe pairs at 4.06 Å, none at 5.25 Å, all at 5.98 Å and none at 8.09 Å", "energy_meV_per_magnetic_atom": -3.0}, {"order": "parallel spins", "energy_meV_per_magnetic_atom": 0}]}, "ground_state": {"method": "r²SCAN+rVV10", "program": "dft", "energy_above_hull_meV_per_atom": 427}, "notes_on_the_results": {"notes": ["By their coarse meshes of k-points, the list's energies can be several meV off.", "Spins are opposed in all of the Fe–Fe pairs at 4.03 Å and in all at 5.26 Å. The spins form alternating (010) layers, 3.7 to 4.0 Å apart.", "This is the lowest state found from 17 collinear starts. The list's distances and energies, per Fe, are from rougher runs with fewer k-points, on the structure relaxed from parallel spins. With the two compared states relaxed and with the full k-points, this state lies 3.9 meV per Fe below parallel spins. The list leaves out further states, from −2.9 up."]}}